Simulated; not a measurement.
{"material": "amorphous Ge₅₄Ti₄₀Hf₆ oxide", "family": "optical oxide films and glasses", "design": {"base": "Ge", "second": "Ti", "second_percent": 40, "third": "Hf", "third_percent": 6, "fourth": null, "fourth_percent": 0}, "nominal_atomic_percent": {"Ge": 18.0, "Hf": 2.0, "O": 66.67, "Ti": 13.33}, "method": "One cell of this glass, which learned potentials quenched from the melt and DFT then relaxed. One cell's values scatter about the glass's. Springs kept the hot anions from pairing. So fast a quench leaves more disorder than a real glass has, and the composition may really crystallise or unmix. VASP then calculated the cells in r²SCAN+rVV10 at one k-point, without spin. A cell counts as relaxed if no force is over 0.15 eV/Å. A learned potential proposes how the ions follow a strain or a field, and directions in which it slides are pinned. That can leave one cell's modulus a fifth too high. The moduli are Voigt's averages, an upper bound. Neighbours are counted within 1.32 times the cation's usual distance to its three nearest anions, and their means are over the cations. The mean bond length averages each kind of bond's median. The formation energy is from the elements' crystals and molecules, whose runs had their own cutoff and k-meshes, with no correction. The electrons' responses are plain r²SCAN's. The spectrum is of independent electrons on a finer mesh, with the empty bands raised by HSE06's shift. Tauc's line is fitted where α is 30,000 to 200,000 per cm, and no gap is given where it ends well below the cells' lowest transitions. The index is at 633 nm, from ε∞ in a finite field, with that spectrum's dispersion.", "check_against_measurements": {"summary": "Against measurements on dense films and bulk glasses of oxides and oxynitrides, this method's mean error, and its root-mean-square error in a change, were: density 1% low and 5% (45 cases); Young's modulus 18% low and 21% (29 cases); index 1% high and 3% (34 cases); dielectric constant κ 3% low and 37% (76 cases); Tauc gap 13% low and 23% (31 cases, and 1 with no value). Over amorphous materials of all sorts, they were 1% high and 2% for 50 bond lengths, and 1% high and 13% for 53 coordination numbers. No formation energy or thermal conductivity was compared.", "properties": {"density": {"bar": "met", "least_change_taken_as_resolved": "12%"}, "Young's modulus": {"bar": "missed, with an error in a change of 21% (23% among films), against a bar of 11% and 64% for predicting no change", "least_change_taken_as_resolved": "26%"}, "refractive index": {"bar": "missed, with an error in a change of 4.1% among films, against a bar of 3.5% and 19% for predicting no change", "least_change_taken_as_resolved": "7%"}, "dielectric constant κ": {"bar": "missed, with an error in a change of 37% (45% among films), against a bar of 15% and 90% for predicting no change", "least_change_taken_as_resolved": "57%"}, "Tauc gap": {"bar": "missed, with an error in a change of 23%, against a bar of 9% and 39% for predicting no change", "least_change_taken_as_resolved": "26%"}, "mean bond length": {"bar": "missed, with an error in a change of 2.7% among films, against a bar of 2% and 22% for predicting no change", "least_change_taken_as_resolved": "4%"}, "mean coordination number": {"bar": "missed, with an error in a change of 13% (15% among films), against a bar of 10% and 69% for predicting no change", "least_change_taken_as_resolved": "17%"}}}, "atoms_in_the_cell": {"Ge": 18, "Hf": 2, "O": 66, "Ti": 13}, "density_g_per_cm3": 4.365, "youngs_modulus_gpa": 92.89, "mean_coordination": 4.909, "mean_bond_length_angstrom": 1.862, "formation_energy_ev_per_atom": -2.458, "static_dielectric_constant": 12.681, "refractive_index": 1.978, "tauc_gap_ev": 4.381, "bulk_modulus_gpa": 67.838, "shear_modulus_gpa": 36.52, "electronic_dielectric_constant": 3.765, "hse06_gap_between_levels_at_gamma_ev": 4.271, "failures": [], "structure_from_the_learned_potential": {"cubic_cell_side_angstrom": 10.844, "positions_angstrom": {"Ge": [[2.324, 7.045, 0.212], [0.061, 9.071, 6.135], [0.456, 1.074, 0.025], [6.953, 10.43, 3.121], [4.449, 3.986, 2.498], [1.325, 4.175, 10.323], [6.33, 5.868, 7.956], [7.974, 2.279, 4.493], [6.606, 8.35, 9.854], [2.879, 7.616, 5.413], [9.563, 8.918, 3.45], [7.352, 1.151, 7.26], [10.225, 6.541, 1.033], [3.15, 0.944, 2.012], [8.926, 9.815, 0.816], [6.979, 3.268, 9.637], [5.272, 6.644, 1.47], [3.866, 2.667, 9.422]], "Hf": [[0.268, 1.068, 3.473], [5.651, 6.076, 4.868]], "O": [[0.504, 10.365, 7.271], [4.424, 7.865, 6.251], [9.064, 5.438, 1.821], [7.323, 4.537, 8.488], [2.808, 8.609, 3.946], [0.696, 4.642, 8.769], [1.322, 2.767, 3.663], [9.449, 5.057, 5.622], [7.251, 2.468, 6.073], [1.054, 1.239, 5.564], [10.191, 2.814, 7.349], [5.276, 9.125, 9.038], [2.606, 5.435, 10.542], [5.458, 4.379, 3.872], [5.325, 9.949, 3.508], [10.778, 9.845, 4.552], [2.564, 8.135, 9.7], [8.304, 3.677, 3.543], [6.966, 1.274, 3.517], [5.079, 6.519, 9.024], [1.392, 0.995, 1.545], [9.331, 8.153, 1.698], [9.566, 1.547, 4.811], [6.401, 7.611, 0.598], [3.236, 5.961, 4.914], [5.293, 3.412, 10.064], [2.502, 2.821, 10.52], [9.372, 8.463, 6.741], [7.32, 10.281, 1.41], [9.969, 2.204, 2.154], [3.301, 3.395, 5.213], [8.024, 3.333, 0.178], [3.287, 3.435, 7.978], [6.163, 10.772, 7.014], [9.822, 7.399, 4.349], [5.331, 4.946, 1.262], [10.79, 2.71, 10.52], [7.62, 6.252, 4.244], [5.245, 7.279, 3.139], [1.535, 0.3, 9.735], [0.924, 7.414, 1.182], [9.662, 6.226, 7.633], [3.052, 9.458, 7.767], [9.871, 0.105, 10.705], [9.583, 6.562, 10.271], [2.669, 0.565, 3.66], [9.897, 10.388, 2.401], [3.709, 7.517, 1.235], [5.138, 5.091, 6.688], [0.234, 4.803, 0.76], [7.961, 9.367, 4.069], [8.871, 0.331, 7.105], [2.857, 6.288, 7.623], [0.217, 5.223, 3.537], [3.729, 0.818, 6.428], [8.242, 9.093, 10.089], [6.968, 6.646, 6.465], [1.284, 4.649, 6.081], [0.04, 8.589, 9.137], [7.247, 1.724, 8.892], [1.311, 7.858, 6.176], [4.3, 2.268, 2.004], [7.43, 7.235, 8.76], [2.882, 4.706, 2.575], [4.278, 1.0, 9.148], [3.662, 10.241, 1.414]], "Ti": [[4.521, 10.689, 7.794], [9.152, 5.278, 3.745], [1.741, 4.484, 4.049], [10.69, 4.615, 7.185], [1.469, 9.625, 8.804], [2.779, 1.66, 5.19], [9.57, 3.544, 1.093], [3.836, 7.654, 8.228], [9.373, 7.608, 8.866], [8.778, 6.809, 5.928], [3.24, 4.69, 6.7], [4.067, 8.946, 2.737], [10.35, 1.238, 6.61]]}}, "structure_relaxed_by_dft": {"cubic_cell_side_angstrom": 10.834, "positions_angstrom": {"Ge": [[2.333, 7.034, 0.212], [0.057, 9.072, 6.14], [0.447, 1.08, 0.01], [6.935, 10.423, 3.13], [4.448, 3.982, 2.504], [1.329, 4.168, 10.314], [6.338, 5.835, 7.958], [7.948, 2.286, 4.502], [6.606, 8.322, 9.841], [2.866, 7.603, 5.413], [9.558, 8.915, 3.448], [7.355, 1.128, 7.261], [10.23, 6.534, 1.05], [3.133, 0.951, 1.996], [8.917, 9.819, 0.818], [6.975, 3.24, 9.63], [5.278, 6.636, 1.48], [3.859, 2.648, 9.404]], "Hf": [[0.26, 1.077, 3.465], [5.627, 6.09, 4.886]], "O": [[0.535, 10.362, 7.264], [4.439, 7.834, 6.226], [9.046, 5.417, 1.811], [7.348, 4.507, 8.48], [2.785, 8.594, 3.945], [0.707, 4.635, 8.751], [1.274, 2.797, 3.644], [9.435, 5.062, 5.613], [7.234, 2.463, 6.094], [1.055, 1.262, 5.554], [10.162, 2.829, 7.334], [5.274, 9.103, 9.025], [2.617, 5.428, 10.509], [5.448, 4.391, 3.884], [5.304, 9.935, 3.518], [10.766, 9.846, 4.555], [2.58, 8.127, 9.686], [8.26, 3.697, 3.567], [6.924, 1.28, 3.536], [5.086, 6.512, 9.02], [1.372, 0.996, 1.539], [9.337, 8.14, 1.709], [9.547, 1.554, 4.806], [6.411, 7.598, 0.603], [3.235, 5.945, 4.911], [5.281, 3.429, 10.015], [2.508, 2.809, 10.521], [9.361, 8.462, 6.758], [7.305, 10.277, 1.417], [9.949, 2.219, 2.153], [3.294, 3.393, 5.189], [8.002, 3.304, 0.192], [3.253, 3.393, 7.953], [6.168, 10.734, 6.989], [9.814, 7.399, 4.365], [5.338, 4.936, 1.262], [10.784, 2.726, 10.492], [7.608, 6.277, 4.231], [5.235, 7.278, 3.149], [1.542, 0.308, 9.715], [0.937, 7.428, 1.18], [9.671, 6.234, 7.623], [3.069, 9.426, 7.739], [9.842, 0.127, 10.678], [9.61, 6.556, 10.26], [2.648, 0.583, 3.655], [9.884, 10.392, 2.393], [3.717, 7.513, 1.234], [5.131, 5.059, 6.694], [0.246, 4.806, 0.769], [7.959, 9.371, 4.079], [8.884, 0.319, 7.105], [2.856, 6.275, 7.599], [0.209, 5.278, 3.514], [3.734, 0.809, 6.43], [8.244, 9.073, 10.083], [6.964, 6.614, 6.458], [1.28, 4.645, 6.061], [0.056, 8.598, 9.141], [7.243, 1.685, 8.902], [1.303, 7.846, 6.19], [4.297, 2.266, 1.998], [7.44, 7.202, 8.755], [2.874, 4.705, 2.558], [4.289, 0.981, 9.136], [3.644, 10.229, 1.41]], "Ti": [[4.537, 10.655, 7.788], [9.117, 5.29, 3.736], [1.715, 4.497, 4.019], [10.68, 4.627, 7.175], [1.487, 9.616, 8.789], [2.795, 1.654, 5.199], [9.561, 3.544, 1.078], [3.835, 7.631, 8.22], [9.378, 7.611, 8.867], [8.769, 6.809, 5.927], [3.233, 4.664, 6.684], [4.044, 8.943, 2.737], [10.349, 1.252, 6.604]]}}, "run_times": ["melt and quench on the learned potential PET-MAD-S 1.6 (with VASP's single points, to correct its pressure), 6 runs (99 to 102 atoms): 8,041 to 10,287 s each on 4 vCPUs (AMD EPYC).", "r²SCAN+rVV10 relaxation in VASP, 6 runs (99 to 102 atoms): 763 to 4,233 s each on 16 vCPUs (AMD EPYC).", "r²SCAN response to a field in VASP, 4 runs (99 to 102 atoms): 1,202 to 3,939 s each on 16 vCPUs (AMD EPYC, Intel Xeon).", "r²SCAN response to a field in VASP (again, by damped steps, as the Born charges had missed their sum rule), 2 runs (99 to 102 atoms): 2,443 to 3,836 s each on 16 vCPUs (AMD EPYC, Intel Xeon).", "r²SCAN+rVV10 force constants in VASP, 4 runs (99 to 102 atoms): 997 to 1,540 s each on 16 vCPUs (AMD EPYC, Intel Xeon).", "r²SCAN+rVV10 elastic constants in VASP, 6 runs (99 to 102 atoms): 2,394 to 4,674 s each on 16 vCPUs (AMD EPYC, Intel Xeon).", "HSE06 levels in VASP, 4 runs (99 to 102 atoms): 327 to 402 s each on 16 vCPUs (AMD EPYC, Intel Xeon).", "r²SCAN optical spectrum in VASP, 4 runs (99 to 102 atoms): 929 to 1,216 s each on 16 vCPUs (AMD EPYC)."]}